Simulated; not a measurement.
{"material": "amorphous SiO₂/largely crystalline HfO₂ with an oxide layer of 75% Pa and 25% B", "family": "dipole layers between amorphous silica and largely crystalline hafnia", "design": {"dopant": "B", "codopant": "Pa", "share": 75}, "added_cations_1e14_per_cm2": {"B": 1.81, "Pa": 5.44}, "method": "Learned potentials made this structure. NEP89 quenched the two films, and PET-MAD relaxed them, and then, with every mass set to 25 u, melted the middle of the stack at 5000 K, held it at 3200 K for 4.5 ps, cooled it to 1400 K in 9 ps and then to 100 K, and relaxed it. r²SCAN at 500 eV (PAW, Γ point, dipole correction) then relaxed it for up to 12 steps, towards 0.12 eV/Å. Atoms tagged 0 stayed where the potentials put them, and those tagged 2 moved as one body. The undoped stacks' and crystalline oxides' values were calculated beforehand in the DFT code, with the same PAW files. A threshold shift is the vacuum step of a blank, which is the same stack with a layer of HfO₂, less this stack's.", "check_against_measurements": "This method missed its check: for six elements, differences between mean shifts were 0.32 V off, where 0.25 was allowed and predicting no change gives 0.44. That supports a large change's direction, and not its size. The other quantities are unchecked. No measured shift was compared for B. No measured shift was compared for Pa.", "limits": "There is no silicon channel, gate metal or fixed charge, and the layer was put at the interface by hand. The potentials have no explicit long-range electrostatics. PET-MAD's energies favour large dipoles more than r²SCAN's do, so it probably exaggerates differences between layers. The slab's free faces can set its gap. The melt's height is fixed by an assumed volume for each oxide, which the added thickness mostly repeats.", "note": "This is one small glass. Its step scatters from glass to glass by 0.6 to 1.2 V, depending on the layer, so only the mean of many is a prediction. A state's shares are as the DFT code divides it among the atoms, and another division would give other shares.", "zero_of_the_shifts": "The blank only adds HfO₂ to HfO₂, which should shift nothing, yet its vacuum step lies 0.26 ± 0.05 V from that of the stack with no layer, for an unknown cause. So the zero of these shifts is unsure by about that much, and those from the blank were mostly more negative than the measured ones. This layer's mean shift is negative from the blank and positive from the stack with no layer, so the calculation doesn't show which way it moves a threshold.", "threshold_shift_of_all_cells_V": {"mean": -0.244, "standard_error": 0.064, "cells": 126, "mean_from_the_stack_with_no_layer": 0.022}, "r2SCAN": {"vacuum_step_hafnia_less_silica_eV": -1.339, "slab_gap_eV": 2.877, "highest_filled_state_shares": {"O": 0.93, "Si": 0.0, "Hf": 0.05, "Pa": 0.02, "B": 0.0}, "lowest_empty_state_shares": {"O": 0.09, "Si": 0.0, "Hf": 0.0, "Pa": 0.91, "B": 0.0}, "threshold_shift_V": -0.664, "largest_force_left_eV_per_angstrom": 0.219, "dopants": {"B": {"effective_coordination_number": 2.94, "oxygen_bond_angstrom": 1.369, "share_of_its_oxygens_on_Si": 0.5, "share_of_its_oxygens_on_Hf": 0.17}, "Pa": {"effective_coordination_number": 5.32, "oxygen_bond_angstrom": 2.174, "share_of_its_oxygens_on_Si": 0.3, "share_of_its_oxygens_on_Hf": 0.56}}, "Si_O_Si_bridges": 41, "oxygens_on_one_Si": 14, "O_O_bonds": 0}, "structure_from_the_learned_potentials": {"cell_angstrom": [10.5, 10.5, 30.0], "elements": "O O Si O Si Si Si O O O O Si O O O O O O O Si O Si O Si O Si Si O O Si O Si O O O O O Si O O Si O Si Si O O Si O O O O Si Si O O O Si O Si O O O O O O O O Si O Si Si O Hf O O Hf O Hf O O Hf O Hf O O O O O Hf Hf O O Hf O O O O Hf O O Hf O O O O O O O Hf Hf O O O O Hf O Hf O Hf Hf O O Hf Hf Hf O O Hf O O Hf O Hf O O O O Hf O Hf O O O O Pa O O O O O Pa O Pa O O B O O O B O Pa O O O O O Pa O Pa", "tags": "01110001101101101001010101101101101111000100010111111011000110001001110122111111122221211221121121211211112212212122222112221121222221112211212111111111111111111111111111", "positions_angstrom": [[1.367, 3.552, 9.135], [1.463, 4.063, 11.757], [6.967, 4.732, 9.666], [3.507, 5.659, 11.714], [2.68, 0.043, 7.34], [1.785, 3.06, 7.638], [7.221, 2.867, 6.023], [0.34, 0.002, 11.75], [8.903, 8.882, 10.955], [1.906, 1.447, 7.571], [6.523, 9.622, 11.727], [3.92, 7.19, 12.051], [5.672, 4.278, 8.726], [0.339, 6.827, 14.115], [5.438, 7.171, 12.638], [3.459, 10.0, 8.686], [2.375, 1.076, 13.138], [0.466, 3.497, 6.713], [2.461, 7.602, 8.665], [0.962, 0.316, 13.2], [6.526, 1.433, 5.622], [1.252, 7.846, 13.309], [8.234, 2.994, 7.376], [7.692, 9.914, 10.648], [9.153, 5.465, 6.646], [6.421, 5.796, 12.671], [4.476, 9.834, 15.488], [6.089, 9.77, 6.856], [8.167, 0.922, 10.813], [5.627, 0.094, 12.678], [8.081, 5.749, 8.964], [10.498, 9.128, 10.958], [10.128, 2.562, 10.791], [5.876, 3.805, 6.236], [0.825, 1.218, 17.717], [0.754, 7.94, 11.757], [6.452, 5.368, 11.079], [1.148, 2.98, 10.601], [10.291, 7.312, 7.959], [7.688, 7.738, 7.434], [4.943, 3.433, 7.547], [8.388, 7.546, 17.66], [8.811, 6.591, 7.766], [9.366, 3.856, 6.493], [3.839, 0.305, 6.192], [3.776, 8.228, 10.819], [5.399, 0.698, 6.588], [2.234, 1.762, 10.682], [8.199, 2.864, 12.573], [3.964, 8.332, 15.85], [2.869, 7.551, 13.261], [2.878, 4.388, 12.49], [8.554, 2.447, 11.048], [5.242, 8.067, 8.646], [7.753, 3.386, 10.044], [10.456, 1.076, 14.195], [3.756, 8.474, 9.217], [8.5, 3.417, 5.104], [6.584, 8.789, 8.023], [4.536, 0.7, 11.628], [2.608, 4.544, 14.084], [1.533, 9.385, 7.043], [3.312, 3.668, 7.336], [7.314, 9.8, 9.072], [1.139, 9.361, 13.966], [0.505, 9.265, 9.436], [5.182, 1.82, 7.779], [10.111, 2.256, 18.149], [7.852, 4.858, 16.567], [3.28, 1.64, 11.91], [1.046, 8.33, 8.222], [7.956, 5.904, 13.233], [8.457, 9.637, 23.362], [4.959, 0.573, 24.889], [4.852, 6.816, 20.871], [1.478, 10.467, 19.512], [1.557, 4.11, 21.238], [4.8, 5.349, 19.275], [8.487, 6.834, 20.722], [4.886, 9.384, 21.134], [8.428, 10.253, 19.433], [10.204, 5.505, 23.08], [1.452, 4.386, 23.366], [3.207, 0.249, 23.077], [3.205, 5.496, 23.071], [9.622, 1.486, 19.561], [10.207, 0.254, 23.069], [8.993, 2.291, 17.022], [10.427, 3.085, 20.814], [6.706, 6.972, 24.462], [1.454, 0.571, 24.89], [8.534, 10.244, 17.394], [3.504, 2.176, 17.14], [1.452, 3.013, 24.84], [6.615, 9.218, 19.158], [1.421, 6.91, 21.283], [4.951, 3.015, 24.844], [6.632, 2.965, 20.76], [3.204, 2.971, 22.884], [10.262, 5.855, 16.689], [5.194, 0.272, 19.618], [8.454, 5.825, 24.896], [1.419, 1.658, 20.722], [0.805, 8.862, 16.746], [1.528, 9.483, 21.274], [2.127, 3.174, 16.026], [10.205, 8.228, 22.883], [6.705, 8.226, 22.879], [6.625, 7.827, 20.712], [10.206, 6.975, 24.468], [4.956, 5.823, 24.885], [6.584, 6.4, 19.201], [10.207, 2.978, 22.882], [8.488, 3.835, 21.164], [3.207, 6.97, 24.459], [3.206, 8.222, 22.875], [10.207, 1.721, 24.464], [6.707, 0.254, 23.072], [6.707, 1.719, 24.467], [3.18, 2.748, 20.651], [3.026, 6.315, 19.16], [8.457, 0.572, 24.89], [1.456, 9.636, 23.361], [3.206, 1.72, 24.468], [10.246, 7.845, 20.83], [4.894, 1.696, 21.003], [8.455, 8.267, 24.836], [3.06, 7.821, 20.775], [4.955, 8.264, 24.833], [8.458, 3.013, 24.838], [4.955, 4.382, 23.365], [6.707, 5.501, 23.074], [8.456, 4.388, 23.368], [8.805, 9.104, 15.058], [4.785, 9.883, 13.854], [5.942, 10.052, 16.151], [1.458, 8.265, 24.834], [4.957, 9.636, 23.361], [10.392, 3.716, 18.81], [7.375, 8.724, 16.37], [1.458, 5.824, 24.891], [3.458, 0.479, 16.04], [6.701, 2.974, 22.887], [7.074, 1.147, 20.033], [6.784, 2.855, 16.8], [3.849, 3.11, 12.254], [3.594, 3.581, 18.865], [6.689, 3.823, 18.915], [5.592, 4.965, 13.794], [5.023, 5.6, 17.262], [4.631, 6.264, 15.389], [6.555, 1.254, 13.302], [8.57, 5.743, 18.504], [0.024, 6.573, 19.152], [0.34, 4.04, 14.676], [1.683, 3.899, 14.981], [2.611, 8.846, 19.029], [2.54, 6.088, 16.222], [10.271, 9.304, 19.35], [7.428, 2.28, 13.546], [5.474, 1.477, 17.902], [10.206, 10.372, 15.961], [4.958, 4.184, 21.118], [7.583, 2.748, 14.798], [8.42, 9.337, 21.237], [3.268, 0.99, 19.104], [6.527, 7.183, 15.437], [1.566, 7.017, 17.663], [4.896, 3.198, 16.095], [9.305, 5.474, 14.878]]}, "structure_after_r2SCAN": {"cell_angstrom": [10.5, 10.5, 30.0], "elements": "O O Si O Si Si Si O O O O Si O O O O O O O Si O Si O Si O Si Si O O Si O Si O O O O O Si O O Si O Si Si O O Si O O O O Si Si O O O Si O Si O O O O O O O O Si O Si Si O Hf O O Hf O Hf O O Hf O Hf O O O O O Hf Hf O O Hf O O O O Hf O O Hf O O O O O O O Hf Hf O O O O Hf O Hf O Hf Hf O O Hf Hf Hf O O Hf O O Hf O Hf O O O O Hf O Hf O O O O Pa O O O O O Pa O Pa O O B O O O B O Pa O O O O O Pa O Pa", "tags": "01110001101101101001010101101101101111000100010111111011000110001001110122111111122221211221121121211211112212212122222112221121222221112211212111111111111111111111111111", "positions_angstrom": [[1.367, 3.552, 9.135], [1.582, 4.078, 11.711], [6.991, 4.714, 9.65], [3.63, 5.675, 11.642], [2.68, 0.043, 7.34], [1.785, 3.06, 7.638], [7.221, 2.867, 6.023], [0.364, 0.055, 11.709], [8.918, 8.9, 10.981], [1.906, 1.447, 7.571], [6.527, 9.618, 11.742], [4.031, 7.199, 12.012], [5.672, 4.278, 8.726], [0.529, 6.975, 14.12], [5.542, 7.182, 12.596], [3.459, 10.0, 8.686], [2.312, 1.278, 13.143], [0.466, 3.497, 6.713], [2.461, 7.602, 8.665], [0.957, 0.414, 13.158], [6.526, 1.433, 5.622], [1.4, 7.976, 13.252], [8.234, 2.994, 7.376], [7.694, 9.919, 10.655], [9.153, 5.465, 6.646], [6.576, 5.855, 12.636], [4.361, 9.702, 15.614], [6.089, 9.77, 6.856], [8.2, 0.92, 10.811], [5.613, 0.018, 12.752], [8.081, 5.749, 8.964], [10.51, 9.166, 10.953], [10.15, 2.612, 10.876], [5.876, 3.805, 6.236], [0.941, 1.345, 17.633], [0.829, 8.003, 11.73], [6.544, 5.371, 11.072], [1.175, 2.974, 10.601], [10.291, 7.312, 7.959], [7.688, 7.738, 7.434], [4.943, 3.433, 7.547], [8.504, 7.526, 17.445], [8.811, 6.591, 7.766], [9.366, 3.856, 6.493], [3.839, 0.305, 6.192], [3.824, 8.251, 10.812], [5.399, 0.698, 6.588], [2.267, 1.755, 10.646], [8.133, 2.871, 12.564], [3.652, 8.227, 15.876], [2.987, 7.587, 13.21], [3.017, 4.388, 12.392], [8.562, 2.451, 11.058], [5.242, 8.067, 8.646], [7.776, 3.363, 10.014], [10.387, 1.123, 14.121], [3.756, 8.474, 9.217], [8.5, 3.417, 5.104], [6.584, 8.789, 8.023], [4.434, 0.544, 11.753], [2.804, 4.572, 14.001], [1.533, 9.385, 7.043], [3.312, 3.668, 7.336], [7.314, 9.8, 9.072], [1.26, 9.479, 13.9], [0.505, 9.265, 9.436], [5.182, 1.82, 7.779], [10.207, 2.372, 18.027], [8.214, 4.93, 16.487], [3.292, 1.645, 11.897], [1.046, 8.33, 8.222], [8.091, 6.045, 13.217], [8.682, 9.718, 23.207], [5.184, 0.654, 24.734], [5.06, 6.896, 20.78], [1.657, 10.602, 19.317], [1.766, 4.198, 21.072], [5.0, 5.445, 19.158], [8.795, 6.934, 20.501], [5.077, 9.481, 20.938], [8.6, 10.358, 19.354], [10.429, 5.586, 22.925], [1.677, 4.467, 23.211], [3.432, 0.33, 22.922], [3.43, 5.578, 22.916], [9.731, 1.647, 19.464], [10.432, 0.336, 22.914], [9.128, 2.246, 16.871], [10.627, 3.184, 20.686], [6.932, 7.054, 24.307], [1.68, 0.652, 24.735], [8.521, 10.272, 17.323], [3.599, 2.253, 16.982], [1.677, 3.094, 24.685], [6.836, 9.254, 19.044], [1.704, 6.999, 21.094], [5.177, 3.096, 24.689], [6.849, 3.036, 20.629], [3.429, 3.052, 22.729], [10.546, 6.052, 16.554], [5.39, 0.36, 19.387], [8.679, 5.906, 24.741], [1.602, 1.749, 20.56], [0.843, 9.049, 16.631], [1.74, 9.57, 21.091], [2.173, 3.158, 15.877], [10.43, 8.309, 22.728], [6.931, 8.307, 22.724], [6.838, 7.898, 20.587], [10.431, 7.056, 24.313], [5.181, 5.905, 24.73], [6.814, 6.454, 19.13], [10.432, 3.06, 22.727], [8.705, 3.964, 21.046], [3.432, 7.051, 24.304], [3.431, 8.304, 22.72], [10.432, 1.802, 24.309], [6.933, 0.335, 22.917], [6.932, 1.8, 24.312], [3.378, 2.818, 20.502], [3.372, 6.578, 18.878], [8.682, 0.653, 24.735], [1.681, 9.718, 23.206], [3.431, 1.801, 24.313], [10.566, 7.984, 20.655], [5.093, 1.774, 20.802], [8.68, 8.348, 24.68], [3.317, 7.956, 20.596], [5.18, 8.346, 24.678], [8.683, 3.094, 24.682], [5.18, 4.463, 23.21], [6.932, 5.582, 22.919], [8.681, 4.47, 23.212], [8.678, 9.298, 15.012], [4.922, 9.782, 14.03], [5.663, 9.762, 16.592], [1.683, 8.346, 24.679], [5.182, 9.717, 23.206], [10.49, 3.851, 18.651], [7.34, 8.72, 16.387], [1.683, 5.905, 24.736], [3.454, 0.483, 16.014], [6.926, 3.056, 22.732], [7.231, 1.221, 19.872], [6.792, 3.212, 16.725], [3.966, 3.096, 12.14], [3.772, 3.693, 18.737], [7.098, 3.911, 18.822], [5.758, 4.972, 13.737], [5.482, 5.316, 17.148], [4.691, 6.032, 15.341], [6.501, 1.252, 13.259], [8.881, 5.858, 18.497], [0.321, 6.839, 18.911], [0.503, 4.155, 14.51], [1.815, 3.934, 14.848], [2.772, 8.98, 18.814], [2.859, 5.825, 16.32], [10.444, 9.496, 19.216], [7.368, 2.267, 13.527], [5.642, 1.714, 17.736], [10.083, 10.548, 15.922], [5.193, 4.265, 20.943], [7.526, 2.693, 14.799], [8.609, 9.404, 21.107], [3.459, 1.095, 18.941], [6.378, 7.245, 15.421], [1.886, 7.328, 17.366], [4.879, 3.27, 15.843], [9.534, 5.62, 14.842]]}, "run_times": ["melt and quench of 2 cells with the learned potential PET-MAD, 64 runs (170 atoms): 2,174 to 5,826 s each on 4 vCPUs (AMD EPYC, Intel Xeon).", "r²SCAN relaxation, 128 runs (170 atoms): 224 to 2,794 s each on 16 vCPUs (AMD EPYC, Intel Xeon).", "HSE06 single point, 4 runs (170 atoms): 547 to 1,471 s each on 16 vCPUs (AMD EPYC, Intel Xeon)."]}